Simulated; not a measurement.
{"formula": "SrLa2Pt", "space_group": "R-3m", "property": "orbital make-up of the electronic states", "method": {"name": "r²SCAN, with Löwdin's projections of the states", "program": "our DFT code", "known_error": "In our tests on 61 crystals, our DFT code and VASP agreed within 0.05 eV on a centre and 1 point on a share nine times in ten, but another choice of orbitals often changes a share by 10 to 60% of itself, and typically moves a centre by 0.1 eV, or by 0.3 for an early metal's d and 0.7 for a metal's p."}, "notes": ["Our DFT code projects the states on free atoms' orbitals, made orthogonal by Löwdin's method, and our own script averages over energy, so counts and shares are approximate.", "The values leave out spin–orbit coupling."], "caution": "The crystal's structure or ground state is in some doubt; see the notes after the results.", "values": {"filled_shells": null, "shares_at_the_fermi_level_percent": null}, "structure": {"cell": {"a": 4.266, "c": 31.215}, "sites": [["Sr", "3a", 0, 0, 0], ["La", "6c", 0, 0, 0.2177], ["Pt", "3b", 0, 0, 0.5]], "relaxed_in": "r²SCAN", "starting_structure": "a calculated one from the Alexandria database"}, "ground_state": {"method": "r²SCAN", "program": "our DFT code", "energy_above_hull_meV_per_atom": 87, "magnetic_order": "ferromagnetic", "kind_of_order_is_decided_in_this_method": false}, "notes_on_the_results": {"notes": ["A run for this analysis departs from the ground state's: a moment differs by 0.46 μB. So one of the two isn't converged, or they are in different states. For that reason its figures, which follow, don't count as the crystal's values. Filled states per atom, of the shells that this analysis covers, with their centre, and in brackets their mean energies around the 10% and the 90% mark: La 5d, 2.1 electrons at −2.02 eV (−4.37 to −0.15); La 4f, 0.1 electrons at −2.62 eV (−4.34 to −0.16); Pt 5d, 8.8 electrons at −4.12 eV (−4.53 to −3.78). Energies are from the Fermi level, and states are counted down to −12 eV, or −17 for La 5d. A shell may have gaps between its marks, and a little weight in a distant band can pull either one far out. The d shell of La is wide enough to take in part of its neighbours' states, so its count can be too high. The f shell of La is empty in the free atom, so what is counted in it is mixed in from other states, and depends much on the projection.", "A run for this analysis departs from the ground state's: a moment differs by 0.46 μB. So one of the two isn't converged, or they are in different states. For that reason its figures, which follow, don't count as the crystal's values. States at the Fermi level, per eV and per atom of each element: Sr 4d 1.033, La 5d 1.299, La 4f 0.100 and Pt 5d 0.075. So the states there are 23% Sr 4d, 57% La 5d, 4% La 4f, 2% Pt 5d and 14% in other orbitals. The d shells of Sr and La are wide enough to take in part of their neighbours' states, so their shares can be too high. The f shell of La is empty in the free atom, so its share depends much on the projection. All the states, of both spins, per eV and atom: 1.140 at the Fermi level. Below it they average 1.022 over 0.3 eV and 0.713 over 1.5 eV, and above it 1.892 and 1.857. Within 1.5 eV of the Fermi level, and averaged over about 0.1 eV, that density is highest (2.64) at +0.90 eV, and stays above half of that from +0.03 to +1.18 eV. It is lowest (0.52) at −1.45 eV.", "The remaining notes are on the crystal's structure and ground state.", "The magnetic order is undecided, since a rougher run with opposed spins, which are slight within the atomic spheres, ended near or below parallel spins and wasn't followed up. DFT often gives a metal weak moments that the real one lacks, so this one's may not be real."]}, "run_times": {"this_property": ["Our DFT code, r²SCAN single point with density of states, 8 runs (4 atoms, 18×18×18 k-mesh for the density of states, spin-polarised): from 3.2 min (10×10×10 k-mesh) to 10 min (15×15×15 k-mesh) on 16 vCPUs (Intel Xeon), summing to 47 min.", "Of these, the runs added for the analysis of the shells (methods run: r²SCAN) used 7.0 vCPU-hours.", "Of these, the runs added for the analysis of the Fermi level (methods run: r²SCAN) used 5.6 vCPU-hours.", "A calculation may also rest on runs that weren't added for it."]}}